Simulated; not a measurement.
{"reaction": "Pb(NMe2)3 → Pb(NMe2)2 + NMe2", "what": "Loss of NMe2 from tris(dimethylamido)lead as a radical, in the gas", "ligands": {"NMe2": "dimethylamido"}, "about": "Each species is calculated as one uncharged molecule in vacuum, in its lowest form found, whatever its form in a real solid, liquid or vapour. Molecules are chosen to fill series, and some have never been made.", "series": ["Loss of NMe2 from M(NMe2)3 as a radical, in the gas", "Loss of X from PbX3 as a radical, in the gas", "Loss of NMe2 from Pb(NMe2)ₙ as a radical, in the gas"], "method": {"program": "The DFT code, in Gaussian basis sets, with all electrons and scalar relativity (X2C).", "structures": "Shapes, conformers and spins were searched with the learned potential OrbMol-v2. The lowest few of each spin were then relaxed in PBE0-D3(BJ), which also gave the harmonic vibrations. That used x2c-TZVPPall on C and H, and the energies' basis on other atoms.", "energies": "Single points on those structures, each with a search for lower electronic states, in x2c-TZVPPall (quadruple zeta from K on) with added diffuse functions, and with no counterpoise correction. Open shells are unrestricted, and so is a singlet where that lowers it. Each species has the spin that is lowest in ωB97M-V, which is the main method. ωB97M(2) is a double hybrid.", "CCSD(T)": "On restricted Hartree–Fock orbitals, in x2c-TZVPPall, plus MP2's change on going to x2c-QZVPPall with added diffuse functions. Hf to Hg instead have cc-pwCVTZ-PP and cc-pwCVQZ-PP, with core potentials. The valence is correlated, with any shells just under it, and the rest is frozen. It isn't extrapolated to a complete basis. Where CCSD(T)'s reference wasn't Hartree–Fock's lowest determinant, both runs of MP2 kept that reference, by maximum overlap. ", "thermal_terms": "An ideal gas at 1 bar, of rigid rotors with PBE0-D3(BJ)'s unscaled harmonic vibrations. The entropy of modes under about 100 cm⁻¹ is damped by Grimme's formula. Only one conformer counts, so entropies and free energies of floppy molecules are rough. All the methods share these terms, and the spin–orbit shift.", "charges_and_bond_orders": "Intrinsic charges and spin populations come from the DFT code's own form of intrinsic atomic orbitals, and bond orders are Wiberg–Mayer indices in similar orbitals.", "spin_orbit_coupling": "Its shift is that of self-consistent two-component PBE0, in a triple-zeta basis with spin–orbit core potentials on heavy atoms. A light degenerate radical has its first-order lowering instead, and a free F, Cl or Br atom has its hydride's shift plus that lowering (an atom's from the DFT code's built-in PBE atom)."}, "check_against_measurements": "This reaction counts as unchecked, as the check had too few cases like it. On 36 measured main-group bond enthalpies (nearly all to H, halogens or alkyls, and none of them to Ga or In), ωB97M-V is off by a mean of 10 kJ/mol (3.1%), and passes the marks that were set beforehand.", "check_of_the_search": "Of 139 random reactions that were searched again, with 2.5 times the effort and other random starts, 0 of 263 species and 2 of 32 saddles came out over 4 kJ/mol lower. The largest fall in a barrier was 41 kJ/mol (13%). The reaction enthalpies moved by a mean of 0.1 kJ/mol (0.04%). That leaves out 1 whose repeat hadn't ended.", "doubts": ["Some of these results are doubtful; see the notes after them."], "products_less_reactants": {"enthalpy_at_298_K_kJ_per_mol": {"ωB97M-V": 51.2, "PBE0-D3(BJ)": 63.9, "r²SCAN-D4": 75.6, "ωB97M(2)": 55.9, "CCSD(T)": 61.8}, "agreement": "The 5 values agree on its sign. They span 24 kJ/mol, or 47% of ωB97M-V's.", "its_parts_kJ_per_mol": {"ωB97M-V electronic energy": 57.7, "spin–orbit shift": -1.6, "PBE0-D3(BJ) zero-point energy": -5.9, "heating to 298 K": 1.0}, "PBE0-D3(BJ)_entropy_at_298_K_J_per_mol_K": 180, "ωB97M-V_Gibbs_energy_at_1_bar_kJ_per_mol": {"298 K": -3, "500 K": -39, "700 K": -74}, "D3(BJ)_dispersion's_part_of_PBE0's_value_kJ_per_mol": 22.1}, "the_broken_bond_in_PBE0-D3(BJ)": {"ligand": "NMe2", "distances_Å": {"Pb–N": 2.288}, "bond_order": 0.58, "relaxed_force_constant_N_per_m": 67, "ligand's_intrinsic_charge_e": -0.13, "ligand's_Bader_charge_e": -0.26, "electronic_energy_to_part_the_unrelaxed_fragments_kJ_per_mol": 103, "their_relaxation_afterwards_kJ_per_mol": {"the rest": -32, "the ligand": -1}}, "ceilings_on_the_rate": {"method": "A rough ceiling, as no path was searched: the equilibrium constant, times the rate at which the two products would rejoin if every collision of hard spheres 5 Å across did so, and at most kT/h. A barrier to rejoining, a change of spin or the need to line up makes the real rate lower, perhaps by powers of ten. It's the forward rate alone, in the high-pressure limit, so a small molecule at a reactor's pressure can be far slower, and a surface far faster. The rates aren't checked against measurements, and an error of 10 kJ/mol changes one 8-fold at 300 °C. The methods share their entropies, whose error can be tenfold too, and isn't in the spread.", "200 °C": {"log10_of_the_rate_per_s": {"ωB97M-V": 13.0, "PBE0-D3(BJ)": 12.2, "r²SCAN-D4": 10.9, "ωB97M(2)": 13.0, "CCSD(T)": 12.4}, "spread_across_methods_in_powers_of_ten": 2.1, "at the cap that kT/h sets": ["ωB97M-V", "ωB97M(2)"]}, "300 °C": {"log10_of_the_rate_per_s": {"ωB97M-V": 13.1, "PBE0-D3(BJ)": 13.1, "r²SCAN-D4": 12.3, "ωB97M(2)": 13.1, "CCSD(T)": 13.1}, "spread_across_methods_in_powers_of_ten": 0.8, "at the cap that kT/h sets": ["ωB97M-V", "PBE0-D3(BJ)", "ωB97M(2)", "CCSD(T)"]}, "400 °C": "In every method it's at the cap that kT/h sets, 10^13.1 per s, so the energies don't limit it."}, "species": [{"species": "Pb(NMe2)3", "name": "tris(dimethylamido)lead", "formula": "C6H18N3Pb", "spin": "doublet", "⟨S²⟩_in_ωB97M-V": 0.769, "starts_relaxed": {"by the learned potential": 32, "by DFT, until clearly higher": 3}, "in_PBE0-D3(BJ)": {"bonds_to_the_centre": [{"ligand": "NMe2", "count": 2, "distances_Å": {"Pb–N": 2.288}, "bond_order": 0.58, "relaxed_force_constant_N_per_m": 67, "ligand's_intrinsic_charge_e": -0.13}, {"ligand": "NMe2", "count": 1, "distances_Å": {"Pb–N": 2.204}, "bond_order": 0.75, "relaxed_force_constant_N_per_m": 164, "ligand's_intrinsic_charge_e": -0.44}], "angles_degrees": {"N–Pb–N": [77, 90]}, "centre's_charge_e": {"intrinsic": 0.7, "Bader": 1.08}, "centre's_intrinsic_spin_population": -0.06, "dipole_moment_D": 1.96, "highest_filled_level_eV": -5.14, "orbital_gap_eV": 2.38, "zero_point_energy_kJ_per_mol": 633.6, "entropy_at_298_K_J_per_mol_K": 533, "strongest_harmonic_infrared_bands_[cm⁻¹,km/mol]": [[1221, 289], [1406, 195], [2911, 371], [2931, 318], [2940, 228]], "atoms_Å": "Pb 0.000 0.000 0.000; C 2.450 -1.046 -1.818; N 1.184 -1.459 -1.305; C 0.574 -2.496 -2.073; H 3.162 -1.884 -1.828; H 2.878 -0.246 -1.209; H 2.382 -0.684 -2.859; H -0.443 -2.676 -1.723; H 0.537 -2.250 -3.147; H 1.153 -3.428 -1.986; C -1.334 -0.066 -3.011; N -0.502 0.683 -2.124; C 0.412 1.546 -2.799; H -1.911 -0.803 -2.453; H -0.748 -0.591 -3.784; H -2.026 0.603 -3.544; H -0.126 2.281 -3.416; H 1.080 0.996 -3.484; H 1.033 2.095 -2.087; C -1.599 -2.511 0.842; N -1.725 -1.372 -0.030; C -3.004 -0.732 0.143; H -1.721 -2.276 1.916; H -2.359 -3.271 0.606; H -0.621 -2.988 0.720; H -3.092 0.143 -0.509; H -3.823 -1.417 -0.125; H -3.207 -0.397 1.177"}}, {"species": "Pb(NMe2)2", "name": "bis(dimethylamido)lead", "formula": "C4H12N2Pb", "spin": "singlet", "spins_tried": ["singlet", "triplet"], "starts_relaxed": {"by the learned potential": 38, "by DFT, until clearly higher": 3}, "in_PBE0-D3(BJ)": {"bonds_to_the_centre": [{"ligand": "NMe2", "count": 2, "distances_Å": {"Pb–N": 2.14}, "bond_order": 0.97, "relaxed_force_constant_N_per_m": 230, "ligand's_intrinsic_charge_e": -0.34}], "angles_degrees": {"N–Pb–N": [98]}, "centre's_charge_e": {"intrinsic": 0.67, "Bader": 1.01}, "dipole_moment_D": 0.83, "highest_filled_level_eV": -5.44, "orbital_gap_eV": 3.89, "zero_point_energy_kJ_per_mol": 425.0, "entropy_at_298_K_J_per_mol_K": 434, "strongest_harmonic_infrared_bands_[cm⁻¹,km/mol]": [[980, 212], [1239, 93], [2951, 545], [2956, 94], [2978, 231]], "atoms_Å": "Pb 0.000 0.000 0.000; C 0.674 -2.962 -0.616; N 1.200 -1.771 -0.009; C 2.548 -1.938 0.454; H 1.313 -3.320 -1.438; H -0.324 -2.786 -1.029; H 0.584 -3.793 0.101; H 2.625 -2.651 1.290; H 2.969 -0.989 0.784; H 3.194 -2.325 -0.350; C 0.829 2.452 1.706; N 0.983 1.028 1.598; C 1.751 0.474 2.676; H 0.386 2.745 2.670; H 1.789 2.985 1.621; H 0.178 2.838 0.915; H 1.339 0.781 3.650; H 1.741 -0.615 2.646; H 2.803 0.802 2.662"}}, {"species": "NMe2", "name": "dimethylaminyl radical", "formula": "C2H6N", "smiles": "C[N]C", "spin": "doublet", "⟨S²⟩_in_ωB97M-V": 0.754}], "notes_on_the_results": {"doubts": ["The DFT code warned of Pb(NMe2)3 in CCSD(T) (other roots, reference not lowest), so that method's value is less sure."]}, "run_times": ["search over shapes, conformers and spins, with the learned potential OrbMol-v2, 3 runs (9 to 28 atoms): 11 to 207 s each on 4 vCPUs (AMD EPYC).", "PBE0-D3(BJ) relaxations and vibrations, in the DFT code (28 atoms): 1,247 s on 16 vCPUs (Intel Xeon).", "single points in four functionals, with PBE0's charges and bond orders, in the DFT code (28 atoms): 215 s on 16 vCPUs (AMD EPYC).", "PBE0-D3(BJ) relaxations and vibrations, in the DFT code (19 atoms): 431 s on 8 vCPUs (AMD EPYC).", "single points in four functionals, with PBE0's charges and bond orders, in the DFT code (19 atoms): 162 s on 8 vCPUs (AMD EPYC).", "PBE0-D3(BJ) relaxations and vibrations, in the DFT code (9 atoms): 16 s on 4 vCPUs (AMD EPYC).", "single points in four functionals, with PBE0's charges and bond orders, in the DFT code (9 atoms): 31 s on 4 vCPUs (AMD EPYC).", "PBE0 single points without and with spin–orbit coupling, in the DFT code, 2 runs (19 to 28 atoms): 14 to 200 s each on 8 vCPUs (AMD EPYC).", "CCSD(T) in a triple-zeta basis, and MP2 in a quadruple-zeta one, in the DFT code (28 atoms): 240 s on one H200.", "CCSD(T) in a triple-zeta basis, and MP2 in a quadruple-zeta one, in the DFT code (28 atoms): 377 s on one H100.", "CCSD(T) in a triple-zeta basis, and MP2 in a quadruple-zeta one, in the DFT code (19 atoms): 161 s on 32 vCPUs (AMD EPYC).", "PBE0 single points without and with spin–orbit coupling, in the DFT code (9 atoms): 23 s on 4 vCPUs (AMD EPYC).", "CCSD(T) in a triple-zeta basis, and MP2 in a quadruple-zeta one, in the DFT code (9 atoms): 28 s on 8 vCPUs (AMD EPYC).", "PBE0-D3(BJ) single points of the two unrelaxed fragments, in the DFT code (19 atoms): 48 s on 8 vCPUs (AMD EPYC)."]}